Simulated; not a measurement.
{"formula": "MgZnMnO4", "space_group": "Imma", "property": "refractive index and optical absorption", "method": {"name": "r²SCAN+U by independent particles, moved to HSE06's gap, without excitons, local fields, phonons or spin–orbit coupling", "program": "dft", "known_error": "We have no test on magnets, and in our tests on 54 other crystals with direct gaps over 1.2 eV, it missed the refractive index measured below the gap by 3% on average."}, "notes": ["In a magnet one shift for all transitions is crude, and those within an ion's own shell, which colour many such crystals, are missing.", "The onsets share the error of HSE06's gap. In our tests on 44 magnetic insulators of 3d metals, HSE06 missed the measured gap, mostly an edge of absorption, by 0.7 eV on average, and was usually too wide.", "The remaining notes are on the crystal's structure and ground state.", "In our tests on oxides, the gap in r²SCAN with a U missed measured ones by 0.5 eV on average, and was about as often too wide as too narrow.", "r²SCAN+U can choose the wrong magnetic order, or give one to a crystal that really has none."], "values": {"refractive_index_at_long_wavelengths": 2.14, "electronic_permittivity": 4.58, "refractive_index_at_589_nm": 2.23, "refractive_index_at_589_nm_by_polarisation": {"along a": 2.26, "along b": 2.15, "along c": 2.28}, "birefringence_at_long_wavelengths": 0.115, "birefringence_at_589_nm": 0.125, "abbe_number": 17, "onset_of_direct_absorption_at_1_per_μm_eV": 3.64, "onset_above_band_gap_eV": 0.67, "onset_of_direct_absorption_at_10_per_μm_eV": 4.06, "direct_absorption_at_589_nm_per_μm": 0, "efficiency_of_an_ideal_solar_cell_0.5_μm_thick_by_direct_absorption_percent": 0.7}, "structure": {"cell": {"a": 5.843, "b": 5.84, "c": 8.369}, "sites": [["Mg", "4a", 0, 0, 0], ["Zn", "4e", 0, 0.25, 0.6084], ["Mn", "4c", 0.25, 0.25, 0.25], ["O", "8h", 0, 0.0298, 0.2486], ["O", "8i", 0.2342, 0.25, 0.0254]], "relaxed_in": "r²SCAN+U (U = 1.7 eV on Mn)", "starting_structure": "a guess, made by putting other elements into another crystal's structure, and relaxing or resizing it with learned potentials"}, "ground_state": {"method": "r²SCAN+U", "program": "dft", "energy_above_hull_meV_per_atom": 0, "magnetic_order": "antiferromagnetic"}, "notes_on_the_results": {"notes": ["Every transition is moved up by 1.37 eV, which makes the least direct gap 3.32 eV, as in HSE06. The band gap in HSE06 is 2.97 eV, and without phonons nothing is absorbed between the two.", "The transition across r²SCAN+U's least direct gap is forbidden or nearly so: its Kane energy 2|p|²/m is under 0.01 eV. The first transition at that point whose mean Kane energy is 1 eV or more lies 1.38 eV higher.", "Direct absorption that is under 1 per μm, but can still matter in a thick piece, begins at the least direct gap of 3.32 eV.", "Some polarisation reaches 1 per μm at 3.54 eV, and at 3.72 eV all of them do, a spread of 0.18 eV. By axis, it is first reached at 3.54 eV along a, 3.69 eV along b and 3.72 eV along c.", "Up to 10 eV, the mean ε₂, smoothed, has peaks of 6.8 at 5.4 eV and 7.0 at 6.1 eV.", "Sunlight (AM1.5G) offers 2.0 mA/cm² above the band gap of 2.97 eV, of which a film 500 nm thick on a mirror, with no reflection at its front, absorbs 0.3 by direct transitions. With only the radiative loss of a perfect absorber with that gap, a film's efficiency would be 0.7%. With so indirect a gap a real film also absorbs with a phonon's help, as silicon does, and could be far more efficient."]}, "run_times": {"this_property": ["HSE06 single point with band energies (28 atoms, 24 k-points, bands at 7 k-points, spin-polarised): 53 s on 16 vCPUs (AMD EPYC).", "r²SCAN+U single point with independent-particle optics, 2 runs (28 atoms, 150 k-points, spin-polarised): 52 s (1 k-point for the optics, 57 empty bands) and 15 min (89 empty bands) on 16 vCPUs (AMD EPYC).", "Together these used 4.6 vCPU-hours."]}}